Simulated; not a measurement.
{"formula": "CrFe2Pt", "space_group": "I-4m2", "property": "magnetic ground state among collinear orders", "method": {"name": "r²SCAN", "program": "dft", "known_error": "On metals of V to Ni other than oxides and halides in our tests, it told rightly whether a magnet has a net moment or is an antiferromagnet in 82 of 96, made strong magnets' net moments 14% too large on average, and gave moments to 13 of 22 that have no magnetic order. Its competing phases and elements may have used any of our builds. Put on one zero, their energies agreed within 0.13 meV per atom in nine of ten, but about one magnetic run in fifty ended in another state."}, "notes": ["The moments are spins alone, and a site's is that within a sphere whose radius is about 0.4 of its atom's shortest bond.", "A label such as Fe1 counts that element's sites, in the structure's order.", "The values with spin–orbit coupling rest on a further run, with no atom moved and the spins started along c. All the others leave it out.", "Moments that are too large can reverse the polarisation's sign, as they do in iron.", "r²SCAN puts the magnetic metals Cr, Fe and Co too low in energy beside many of their compounds, so one that has been made can seem unstable, most of all where that element is among its competing phases.", "In our tests r²SCAN made most magnetic metals' net moments too large, a few by over half. A weak moment can be several times too large, and even a large one may not be real."], "caution": "Some of these results are doubtful; see the notes after them.", "structure": {"cell": {"a": 3.739, "c": 7.576}, "sites": [["Cr", "2a", 0, 0, 0], ["Fe", "2b", 0, 0, 0.5], ["Fe", "2c", 0, 0.5, 0.25], ["Pt", "2d", 0, 0.5, 0.75]], "relaxed_in": "r²SCAN", "starting_structure": "a calculated one from the Alexandria database"}, "values": {"magnetic_order": "ferrimagnetic", "kind_of_order_is_decided_in_this_method": true, "net_moment_μB_per_formula_unit": 2.74, "magnetisation_T": 0.6, "site_moments_μB": {"Cr": -2.97, "Fe1": 3.0, "Fe2": 2.92, "Pt": 0.2}, "spin_polarisation_at_fermi_level_percent": -53, "with_spin_orbit": {"sizes_of_spin_moments_μB": {"Cr": 2.96, "Fe": 2.96, "Pt": 0.2}, "net_spin_moment_μB_per_formula_unit": 2.74}, "without_it_on_the_same_k_points": {"sizes_of_spin_moments_μB": {"Cr": 2.97, "Fe": 2.96, "Pt": 0.2}, "net_spin_moment_μB_per_formula_unit": 2.73}, "list_of_orders": [{"order": "the ground state's order (spins opposed in all of the Cr–Fe1 pairs at 2.64 Å, all of the Cr–Fe2 pairs at 2.66 Å and none of the Fe1–Fe2 pairs at 2.66 Å)", "energy_meV_per_magnetic_atom": 0}, {"order": "spins opposed in all of the Cr–Fe1 pairs at 2.64 Å, half of the Cr–Fe2 pairs at 2.66 Å and half of the Fe1–Fe2 pairs at 2.66 Å", "energy_meV_per_magnetic_atom": 126}, {"order": "spins opposed in half of the Cr–Fe1 pairs at 2.64 Å, 3/4 of the Cr–Fe2 pairs at 2.66 Å and 3/4 of the Fe1–Fe2 pairs at 2.66 Å", "energy_meV_per_magnetic_atom": 167}]}, "ground_state": {"method": "r²SCAN", "program": "dft", "energy_above_hull_meV_per_atom": 88}, "notes_on_the_results": {"notes": ["By their coarse meshes of k-points, the list's energies can be several meV off.", "The polarisation is averaged over about 0.1 eV, and is negative since it favours the minority spin.", "Another structure of this formula, one from Alexandria in space group P4/mmm, lies 60 meV per atom below the crystal.", "Spins are opposed in all of the Cr–Fe1 pairs at 2.64 Å and in all of the Cr–Fe2 pairs at 2.66 Å.", "This is the lowest state found from 13 collinear starts. The list's distances and energies, per Cr or Fe atom, are from rougher runs with fewer k-points, on the structure relaxed from parallel spins. Some spins of a parallel start turned over by themselves, so there is no relaxed parallel state to compare with. The list leaves out further states, from +169 up."]}}